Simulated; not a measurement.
{"formula": "MgNi3C", "space_group": "Pm-3m", "property": "relaxed structure and ground state", "method": {"name": "vdW-DF2", "program": "VASP 6.6.1", "in_general": "The crystal is relaxed with density functional theory in VASP, a plane-wave PAW code, using vdW-DF2, a nonlocal van der Waals functional, with spin. DFT starts from a learned potential's guess (PET-MAD or PET-OMat) where that lies near the starting structure, and from the starting structure too where the guess goes far. A few collinear magnetic orders are tried wherever a moment survives, and the relaxation keeps the starting symmetry unless such an order lowers it. All this is at 0 K, for perfectly ordered crystals, without zero-point energy, spin–orbit coupling or a Hubbard U. VASP gives the energies, forces and stresses, and our own optimiser moves the atoms and the cell, with the stress corrected for the finite cutoff."}, "structure": {"cell": {"a": 3.902}, "sites": [["Mg", "1a", 0, 0, 0], ["Ni", "3c", 0, 0.5, 0.5], ["C", "1b", 0.5, 0.5, 0.5]], "relaxed_in": "vdW-DF2", "starting_structure": "a calculated one from the Materials Project", "before_relaxation": {"space_group": "Pm-3m", "cell": {"a": 3.784}, "sites": [["Mg", "1a", 0, 0, 0], ["Ni", "3c", 0, 0.5, 0.5], ["C", "1b", 0.5, 0.5, 0.5]]}}, "values": {"volume_Å3_per_atom": 11.89, "density_g_per_cm3": 5.94, "formation_energy_eV_per_atom": -0.08, "band_gap_eV": 0.0, "magnetic_order": "none"}, "notes_on_the_results": {"notes": ["Relaxed MgNi₃C: space group Pm-3m, 5 atoms in the primitive cell, 11.89 Å³ per atom, 5.94 g/cm³", "Neighbours: Mg has 12 Ni at 2.76 Å [cuboctahedron]. Ni has 2 C at 1.95 Å (180° apart), 4 Mg at 2.76 Å and 8 Ni at 2.76 Å. C has 6 Ni at 1.95 Å [CNi₆ octahedron]. The shortest Mg–Mg distance is 3.90 Å.", "Formation energy: −0.080 eV per atom, from hcp Mg (space group P6_3/mmc), ferromagnetic fcc Ni (space group Fm-3m) and graphite (space group P6_3/mmc).", "Magnetism: no moments. No lower state came from starting with parallel or opposed spins. The first, coarse run had moments, which died in the relaxation.", "Band gap (vdW-DF2): none, so it is a metal. The density of states at the Fermi level, averaged over about 0.1 eV, is 1.03 per eV per atom."]}, "run_times": {"this_calculation": ["VASP, vdW-DF2 single point, 11 runs: from 10 s (5 atoms, 432 k-points, light settings) to 2.0 min (10 atoms, 6×6×6 k-mesh, spin-polarised, light settings) on 16 vCPUs, summing to 9.1 min.", "The learned potential PET-OMat, finite-difference Hessian to precondition DFT's relaxation, 2 runs (5 atoms): 9 to 10 s each on 4 vCPUs (AMD EPYC).", "VASP, vdW-DF2 relaxation, 2 runs (5 atoms, 500 k-points, spin-polarised, 3 steps): 2.4 to 2.7 min each on 16 vCPUs (AMD EPYC).", "VASP, vdW-DF2 single point with band energies (5 atoms, 686 k-points, bands at 85 k-points): 41 s on 16 vCPUs (Intel Xeon).", "Together these used 4.0 vCPU-hours."]}}